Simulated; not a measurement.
{"formula": "CsRb2CuO2", "space_group": "I4/mmm", "property": "refractive index and optical absorption", "method": {"name": "r²SCAN+rVV10 by independent particles, moved to HSE06's gap, without excitons, local fields, phonons or spin–orbit coupling", "program": "dft", "known_error": "In our tests on 54 crystals with direct gaps over 1.2 eV, it missed the refractive index measured below the gap by 3% on average, while Abbe numbers were about a quarter too high, and absorption near the edge was often only half the measured."}, "notes": ["The onsets share the error of HSE06's gap. In our tests on 80 compounds of Cu or Ag, HSE06 missed the measured gap by 0.35 eV on average, and was usually too narrow.", "The remaining notes are on the crystal's structure and ground state.", "r²SCAN binds monovalent Cu in oxides too weakly against divalent Cu and the metal, by about 0.1 eV for each Cu atom in our test against measurement. So it makes Cu₂O unstable against CuO and Cu, though the real one is stable.", "r²SCAN+rVV10 puts Cu's and Ag's filled d levels too high, so such a compound's gap is typically 0.8 to 1.5 eV too narrow, and can close."], "values": {"refractive_index_at_long_wavelengths": 1.83, "electronic_permittivity": 3.33, "refractive_index_at_589_nm": 1.89, "refractive_index_at_589_nm_by_polarisation": {"across c": 1.9, "along c": 1.87}, "birefringence_at_long_wavelengths": 0.02, "birefringence_at_589_nm": 0.022, "abbe_number": 17, "onset_of_direct_absorption_at_1_per_μm_eV": 3.3, "onset_above_band_gap_eV": 0.46, "onset_of_direct_absorption_at_10_per_μm_eV": 4.32, "direct_absorption_at_589_nm_per_μm": 0, "efficiency_of_an_ideal_solar_cell_0.5_μm_thick_by_direct_absorption_percent": 2.1}, "structure": {"cell": {"a": 5.003, "c": 11.862}, "sites": [["Cs", "2a", 0, 0, 0], ["Rb", "4d", 0, 0.5, 0.25], ["Cu", "2b", 0, 0, 0.5], ["O", "4e", 0, 0, 0.3501]], "relaxed_in": "r²SCAN+rVV10", "starting_structure": "a calculated one, made by putting other elements into a structure from the Materials Project or the Crystallography Open Database and relaxing it with the learned potential PET-OMat"}, "ground_state": {"method": "r²SCAN+rVV10", "program": "dft", "energy_above_hull_meV_per_atom": 35, "magnetic_order": "none"}, "notes_on_the_results": {"notes": ["Every transition is moved up by 1.18 eV, which makes the least direct gap 2.84 eV, as in HSE06. That is also its band gap.", "The transition across r²SCAN+rVV10's least direct gap, at Γ, is forbidden or nearly so: its Kane energy 2|p|²/m is under 0.01 eV. The first transition at that point whose mean Kane energy is 1 eV or more lies 2.13 eV higher.", "Direct absorption that is under 1 per μm, but can still matter in a thick piece, begins at the least direct gap of 2.84 eV.", "Some polarisation reaches 1 per μm at 3.29 eV, and at 4.26 eV all of them do, a spread of 0.97 eV. By axis, it is first reached at 4.26 eV across c and 3.29 eV along c.", "Up to 10 eV, the mean ε₂, smoothed by 0.1 eV, has 5 peaks, of which the lowest in energy and the most prominent are 0.36 at 3.5 eV, 2.8 at 4.6 eV, 4.2 at 6.3 eV and 3.0 at 7.6 eV.", "Sunlight (AM1.5G) offers 2.8 mA/cm² above the band gap of 2.84 eV, of which a film 500 nm thick on a mirror, with no reflection at its front, absorbs 0.9. With only the radiative loss of a perfect absorber with that gap, a film's efficiency would be 2.1%.", "The remaining notes are on the crystal's structure and ground state.", "The crystal's relaxation began in space group I4mm with 6 atoms in the primitive cell, and ended within 0.03 Å of the higher symmetry of space group I4/mmm."]}, "run_times": {"this_property": ["HSE06 single point with band energies (6 atoms, 75 k-points, bands at 5 k-points): 13 s on 16 vCPUs (Intel Xeon).", "r²SCAN+rVV10 single point with independent-particle optics (6 atoms, 147 k-points, 57 bands, k·p interpolation between the k-points): 32 s on 4 vCPUs (Intel Xeon).", "r²SCAN+rVV10 single point with independent-particle optics (6 atoms, 147 k-points, 1 k-point for the optics, 12 empty bands): 33 s on 4 vCPUs (Intel Xeon).", "Together these used 7.8 vCPU-minutes."]}}